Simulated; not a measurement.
{"formula": "MnFe6Ga", "space_group": "P-6m2", "property": "magnetocrystalline anisotropy and orbital moments", "method": {"name": "r²SCAN with spin–orbit coupling, in the projected form, by second variation, summed by tetrahedra, without the spins' canting", "program": "dft", "known_error": "On 20 ferromagnetic metals in our tests, given their measured structures and orders, it had the measured easy direction for 16 and the anisotropy constant within a factor of two for 10, but another order can reverse its sign. r²SCAN has no unique form for spins that can tilt. On 60 random magnets with small cells, in the DFT code but with smearing, older PAW data and coarser k-meshes, the spin–orbit part in its multicollinear form, which we trust less, differed from the projected form's by a median of 21%, and had the other sign for 6."}, "notes": ["In the calculated order, spins are parallel out to 2.53 Å, and opposed in all of the Fe1–Mn pairs at 2.59 Å and in all of the Fe2–Mn pairs at 2.62 Å. An element's sites are numbered as they come in the structure. The real crystal's pattern can be another.", "The anisotropy is for 0 K, and includes the dipolar energy. We haven't tested the orbital moments against measurements.", "The remaining notes are on the crystal's structure and ground state.", "r²SCAN puts the magnetic metals Cr, Fe and Co too low in energy beside many of their compounds, so one that has been made can seem unstable, most of all where that element is among its competing phases.", "r²SCAN can give a metal moments that are too large, or that the real one lacks, and can choose the wrong order."], "caution": "Some of these results are doubtful; see the notes after them.", "structure": {"cell": {"a": 5.169, "c": 4.194}, "sites": [["Mn", "1a", 0, 0, 0], ["Fe", "3j", 0.5074, 0.4926, 0], ["Fe", "3k", 0.8249, 0.1751, 0.5], ["Ga", "1d", "1/3", "2/3", 0.5]], "relaxed_in": "r²SCAN", "starting_structure": "a calculated one from the Alexandria database"}, "values": {"anisotropy_constant_MJ_per_m3": -0.0003, "anisotropy_energy_meV_per_magnetic_atom": 0.0, "easy_plane_at_right_angles_to": "c", "direction_is_clear_of_the_k_point_error": false, "spin_magnetisation_T": 1.22, "orbital_moments_μB": {"spins along c": {"Mn": 0.01, "Fe1": 0.054, "Fe2": 0.055}, "spins along a": {"Mn": 0.009, "Fe1": 0.054, "Fe2": 0.05}}}, "ground_state": {"method": "r²SCAN", "program": "dft", "energy_above_hull_meV_per_atom": 118, "magnetic_order": "ferrimagnetic"}, "notes_on_the_results": {"notes": ["Spin–orbit coupling is added to the collinear state by second variation. In r²SCAN the spin moments within atomic spheres are Mn −3.92, Fe1 2.50, Fe2 2.49, Ga −0.17 μB. The magnetic atoms are taken to be those of Mn, Fe1 and Fe2.", "The spins come out lying in the plane at right angles to c. Along c they cost 0.0000 meV per magnetic atom more, so K = 0.000 MJ/m³, to within about 0.048 from the k-points and how they are summed. K is too near its error, so which direction is easier isn't settled.", "In meV per magnetic atom, the energy along a less that along c is made of −0.0202 from spin–orbit coupling in second variation with smearing, +0.0083 from removing the smearing and +0.0120 from the dipolar fields between the atoms (without a sample's shape). Half the change in each element's spin–orbit energy is Mn −0.0067, Fe −0.0078, Ga −0.0074. That splits what two elements cause together equally between them, and would add up to the first part if second order were exact.", "Orbital moments are means over a site's atoms, projected on orthogonalised (Löwdin) atomic orbitals, in second variation, and positive where parallel to the atom's spin.", "The anisotropy field 2|K|/M would be 0.0005 T, but no field, magnetic hardness or energy product is given as a value, since K's sign isn't settled.", "The dipolar part is summed over the spin density of the run without spin–orbit coupling. It leaves out each atom's field on itself, taking an atom to be all the points that lie nearest to it. With touching spheres as the atoms, it would be +0.0116 meV per magnetic atom, in place of +0.0120.", "In its projected form, r²SCAN sees the spin density only along the direction that is being tested, so a tilt of the spins away from that direction has no exchange field. Symmetry lets the spins cant when they lie along some of these directions. The projected form leaves out the energy of that canting, which can exceed the whole anisotropy, and reverse its sign.", "The finest k-mesh has 3,528 points. The directions' energies are summed on it by tetrahedra, which have no smearing but converge more slowly with the k-mesh. The density, the spin and orbital moments and the elements' shares have a Gaussian smearing of 0.1 eV. The PAW data and the cutoff, of 561 eV, are the defaults of the DFT code."]}, "run_times": {"this_property": ["r²SCAN single point (8 atoms, 441 k-points, spin-polarised): 20 s on 4 vCPUs (Intel Xeon).", "NumPy and SciPy, dipolar sum over the spin density: 4 s on 4 vCPUs (Intel Xeon).", "r²SCAN single point with force-theorem magnetic anisotropy, continued from the converged state (8 atoms, 441 k-points, 3,528-point k-mesh for the non-self-consistent bands, spin-polarised): 3.0 min on 4 vCPUs (Intel Xeon).", "Together these used 14 vCPU-minutes."]}}